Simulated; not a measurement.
{"formula": "Sc4ZrO", "space_group": "C2/c", "property": "relaxed structure and formation energy", "method": {"name": "r²SCAN", "program": "dft", "known_error": "On alloys and other crystals with few anions or none in our tests, it missed measured formation enthalpies by 0.05 eV per atom and volumes by 1.5% on average. Its competing phases and elements may have used one too. Put on one zero, their energies agreed within 0.13 meV per atom in nine of ten, but about one magnetic run in fifty ended in another state."}, "notes": ["A learned potential took the relaxation's first steps, and DFT finished it. No distortion of lower symmetry was looked for, except any that an order of spins or orbitals brings, so the crystal may be unstable against one.", "The hull is built from a list of measured and predicted phases of these elements, in the same method. Most of those were relaxed by a learned potential and then loosely by DFT, which in a few left the potential's cell as it was.", "In our tests the cohesive energies of 22 transition metals missed by 0.4 eV per atom on average, and a compound carries its elements' errors in proportion.", "The states at the Fermi level are averaged over about 0.1 eV.", "A label such as Sc1 counts that element's sites, in the structure's order.", "The formation energy is relative to hcp Sc (ferromagnetic in r²SCAN, unlike the real metal; the moments lower it by about 40 meV per atom), ω-Zr (lower in r²SCAN than its usual form) and O₂ molecules.", "Our list of phases has no other structure of this formula, so none was compared."], "caution": "Some of these results are doubtful; see the notes after them.", "structure": {"cell": {"a": 14.348, "b": 5.662, "c": 6.083, "beta": 105.02}, "sites": [["Sc", "8f", 0.1001, 0.0929, 0.9423], ["Sc", "8f", 0.2025, 0.4362, 0.6631], ["Zr", "4e", 0, 0.4018, 0.25], ["O", "4c", 0.25, 0.25, 0]], "relaxed_in": "r²SCAN", "before_relaxation": {"source": "a calculated one from the Alexandria database", "space_group": "C2/c", "cell": {"a": 14.311, "b": 5.692, "c": 6.062, "beta": 104.77}, "sites": [["Sc", "8f", 0.1, 0.0969, 0.941], ["Sc", "8f", 0.2026, 0.4318, 0.6557], ["Zr", "4e", 0, 0.3987, 0.25], ["O", "4c", 0.25, 0.25, 0]]}}, "values": {"formation_energy_eV_per_atom": -1.05, "energy_above_hull_meV_per_atom": 25, "cohesive_energy_eV_per_atom": 5.16, "band_gap_eV": 0.0, "states_at_fermi_level_per_eV_per_atom": 0.92, "unenhanced_sommerfeld_coefficient_mJ_per_K2_per_mol_of_atoms": 2.16, "density_g_per_cm3": 3.99, "volume_Å3_per_atom": 19.89, "magnetic_order": "antiferromagnetic", "kind_of_order_is_decided_in_this_method": false, "net_moment_μB_per_formula_unit": 0.0, "dimensions_of_bonding": 3, "is_polar": false, "nearest_neighbours_Å": {"Sc–O": 2.23, "Sc–Zr": 3.17}, "neighbours": {"Sc1": "1 O at 2.27 Å, 3 Zr (1 at 3.17, 1 at 3.23 and 1 at 3.28 Å) and 9 Sc at 3.17 to 3.45 Å", "Sc2": "2 O at 2.23 and 2.25 Å (136° apart), 10 Sc at 3.13 to 3.45 Å and 2 Zr at 3.22 and 3.32 Å", "Zr": "10 Sc at 3.17 to 3.32 Å and 2 Zr at 3.24 Å [anticuboctahedron]", "O": "6 Sc (2 at 2.23, 2 at 2.25 and 2 at 2.27 Å) [OSc₆ octahedron]"}, "lowest_mixture_of_other_formulas": [{"formula": "Sc", "share_of_atoms": 0.535}, {"formula": "Sc2O3", "space_group": "Ia-3", "share_of_atoms": 0.278, "formation_energy_eV_per_atom": -3.857, "structure_is_from": "the Materials Project"}, {"formula": "ScZr8", "space_group": "P6/mmm", "share_of_atoms": 0.188, "formation_energy_eV_per_atom": -0.02, "structure_is_by_analogy": true}], "energy_above_that_mixture_meV_per_atom": 25}, "notes_on_the_results": {"notes": ["The relaxed crystal is itself among the listed phases, one from Alexandria.", "The magnetic order is undecided, since the lowest states are too close to rank with confidence. DFT often gives a metal weak moments that the real one lacks, so this one's may not be real."]}, "run_times": {"relaxation_and_ground_state": ["The learned potential PET-MAD, first guess at the structure, which DFT may not use (12 atoms): 14 s on 4 vCPUs (AMD EPYC).", "r²SCAN single point, 45 runs: from 14 s (12 atoms, 162 k-points, light settings) to 9.5 min (24 atoms, 80 k-points, spin-polarised, light settings) on 4 vCPUs, summing to 1.8 h.", "r²SCAN single point, 15 runs (spin-polarised): from 19 s to 78 s (both of those: 12 atoms, 162 k-points, light settings) on 16 vCPUs, summing to 11 min.", "r²SCAN single point, 3 runs (spin-polarised): from 4 s (12 atoms, 162 k-points, light settings) to 7 s (24 atoms, 192 k-points) on one H100 GPU, summing to 16 s.", "r²SCAN relaxation, 2 runs (12 atoms, 200 k-points): 4 s (5 steps) and 6 s (spin-polarised, 6 steps) on one H100 GPU.", "r²SCAN relaxation (24 atoms, 80 k-points, spin-polarised, 6 steps): 2.4 min on 16 vCPUs (Intel Xeon).", "r²SCAN single point with band energies (24 atoms, 192 k-points, bands at 149 k-points, spin-polarised): 8 s on one H100 GPU.", "Together these used 11 vCPU-hours and 34 s of an H100."]}}